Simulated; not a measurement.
{"formula": "SrPd2GaAs", "space_group": "P4/nmm", "property": "orbital make-up of the electronic states", "method": {"name": "r²SCAN, with Löwdin's projections of the states", "program": "our DFT code", "known_error": "In our tests on 61 crystals, our DFT code and VASP agreed within 0.05 eV on a centre and 1 point on a share nine times in ten, but another choice of orbitals often changes a share by 10 to 60% of itself, and typically moves a centre by 0.1 eV, or by 0.3 for an early metal's d and 0.7 for a metal's p."}, "notes": ["Our DFT code projects the states on free atoms' orbitals, made orthogonal by Löwdin's method, and our own script averages over energy, so counts and shares are approximate.", "A shell's centre is the mean energy of the middle 80% of its filled states, over all its element's atoms, and its marks are the means around their 10% and 90% points. Its count includes its share of the bonds, so a formally empty shell has one too.", "Energies are from the Fermi level, and states are counted down to −12 eV, or −17 for Ga 4s, Ga 4p, As 4s and As 4p. A shell may have gaps between its marks, so its centre is a mean and needn't be a level. Weight in a distant band can pull a mark far out, and the centre too.", "Densities of states are of both spins, and are converged to about 5%, except beside narrow peaks and in dips. Those at the Fermi level are averaged over about 0.1 eV, so beside a steep edge they take in its tail.", "The rest of the states lies in shells that aren't named, such as most elements' outer s, or in no orbital, as between the atoms. Most metals' empty p shells aren't projected on, so their neighbours' counts and shares take in part of that weight.", "The empty d shell of Sr is projected on for the shares, and not for the counts.", "The d shell of Sr is wide enough to take in part of the neighbours' states, so its weight at the Fermi level can be too high."], "structure": {"origin_choice": 2, "cell": {"a": 4.33, "c": 10.542}, "sites": [["Sr", "2c", 0.25, 0.25, 0.2421], ["Pd", "2a", 0.75, 0.25, 0], ["Pd", "2c", 0.25, 0.25, 0.6282], ["Ga", "2b", 0.75, 0.25, 0.5], ["As", "2c", 0.25, 0.25, 0.8678]], "relaxed_in": "r²SCAN", "starting_structure": "a calculated one from the Open Quantum Materials Database"}, "values": {"filled_shells": {"Pd 4d": {"electrons_per_atom": 9.3, "centre_eV": -3.32, "lower_mark_eV": -4.9, "upper_mark_eV": -1.7}, "Ga 4s": {"electrons_per_atom": 1.3, "centre_eV": -6.36, "lower_mark_eV": -8.7, "upper_mark_eV": -1.5}, "Ga 4p": {"electrons_per_atom": 2.2, "centre_eV": -2.85, "lower_mark_eV": -6.7, "upper_mark_eV": -0.3}, "As 4s": {"electrons_per_atom": 1.7, "centre_eV": -11.44, "lower_mark_eV": -11.9, "upper_mark_eV": -6.0}, "As 4p": {"electrons_per_atom": 3.9, "centre_eV": -3.51, "lower_mark_eV": -5.3, "upper_mark_eV": -0.5}}, "states_at_the_fermi_level_per_eV_per_atom": 0.63, "mean_states_per_eV_per_atom_in_ranges_from_the_fermi_level": {"−1.5 to 0 eV": 0.53, "−0.3 to 0 eV": 0.63, "0 to 0.3 eV": 0.55, "0 to 1.5 eV": 0.37}, "shares_at_the_fermi_level_percent": {"Pd 4d": 28, "As 4p": 24, "Ga 4p": 21, "Sr 4d": 17, "Ga 4s": 2, "As 4s": 1, "the rest": 6}, "states_at_the_fermi_level_per_eV_per_atom_of_its_element": {"Sr 4d": 0.55, "Pd 4d": 0.45, "Ga 4s": 0.059, "Ga 4p": 0.68, "As 4s": 0.039, "As 4p": 0.77}}, "ground_state": {"method": "r²SCAN", "program": "our DFT code", "energy_above_hull_meV_per_atom": 97, "magnetic_order": "none"}, "notes_on_the_results": {"notes": ["Within 1.5 eV of the Fermi level the density of states, per eV and atom and averaged over about 0.1 eV, is highest (0.78) at −0.60 eV. It stays above half of that from −1.18 to +0.38 eV. Within 1.5 eV of the Fermi level it is lowest (0.27) at +1.40 eV."]}, "run_times": {"this_property": ["Our DFT code, r²SCAN single point with density of states, 2 runs (10 atoms, 256 k-points, 1,575-point k-mesh for the density of states): 10 to 14 s each on 16 vCPUs (AMD EPYC).", "Of these, the runs added for the analysis of the shells (methods run: r²SCAN) used 2.7 vCPU-minutes.", "Of these, the runs added for the analysis of the Fermi level (methods run: r²SCAN) used 3.7 vCPU-minutes.", "A calculation may also rest on runs that weren't added for it."]}}